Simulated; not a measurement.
{"formula": "Tm2Pt", "space_group": "Pnma", "property": "vacancy", "of": {"defect": "Pt vacancy", "charge": 0}, "method": {"name": "r²SCAN supercell, relaxed in a fixed cell", "program": "our DFT code", "known_error": "In 25 pure metals the vacancy's energy was 0.3 eV from the measured one on average and up to 1.1 eV off; no alloy or metallic compound was checked, and of magnetic compounds only two oxides, whose O vacancies were 0.3 and 0.9 eV too high."}, "notes": ["It is in a supercell of 48 atoms that repeats every 11.1 Å.", "The 4f electrons of Tm are held in the core, so their moments are left out, and their number can't change beside a vacancy.", "In the compound the chemical potential of Pt is at most its element's, and wherever it is lower, the vacancy costs less by as much.", "The values leave out spin–orbit coupling.", "The remaining notes are on the crystal's structure and ground state.", "Tm is calculated as trivalent, with its 4f electrons held in the core, so their moment and levels are left out. Its PAW file is pslibrary's, regenerated with an added f projector that was set by agreement with VASP.", "The ground state's values with spin–orbit coupling are our DFT code's without it, plus the changes that VASP finds in r²SCAN, since our DFT code can't add it with our PAW files that hold 4f electrons in the core."], "values": {"formation_energy_with_its_atom_put_in_its_element_eV": 4.25, "the_same_with_no_atom_moved_eV": 4.44, "element_as": "fcc Pt (space group Fm-3m)", "change_of_net_moment_without_4f_moments_muB": 0.0}, "structure": {"cell": {"a": 6.999, "b": 4.696, "c": 8.61}, "sites": [["Tm", "4c", 0.0095, 0.25, 0.1671], ["Tm", "4c", 0.1437, 0.25, 0.5804], ["Pt", "4c", 0.2411, 0.25, 0.9067]], "relaxed_in": "r²SCAN", "starting_structure": "a calculated one from the Materials Project"}, "ground_state": {"method": "r²SCAN", "program": "our DFT code", "energy_above_hull_meV_per_atom": 0, "magnetic_order_without_4f_moments": "none"}, "notes_on_the_results": {"notes": ["Relaxing moves the nearest atoms: 7 Tm by between 0.15 Å inwards and 0.19 Å outwards.", "A learned potential (PET-OMat) gave DFT its first guess, and found no other low minimum by pushing the atoms around this vacancy."]}, "run_times": {"this_property": ["The learned potential PET-OMat, relaxations of a supercell with a vacancy (47 atoms, 1 defect position): 29 s on 16 vCPUs (AMD EPYC).", "Our DFT code, r²SCAN relaxation in a fixed cell, 2 runs (16 k-points): 44 s (48 atoms, 4 steps) and 56 s (47 atoms, 5 steps) on 16 vCPUs (AMD EPYC).", "Our DFT code, r²SCAN single point, 5 runs: from 19 s (12 atoms, 588 k-points) to 3.8 min (47 atoms, 147 k-points) on 16 vCPUs (AMD EPYC), summing to 9.9 min.", "Our DFT code, r²SCAN single point (12 atoms, 64 k-points): 11 s on 4 vCPUs (AMD EPYC).", "Together these used 3.2 vCPU-hours.", "Its runs, timed or not, include those on the perfect crystal, but not any shared ones behind its element's energy."]}}